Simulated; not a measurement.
{"formula": "Y3Ir4Ge13", "space_group": "Pm-3n", "property": "relaxed structure and formation energy", "method": {"name": "r²SCAN", "program": "dft", "known_error": "On alloys and other crystals with few anions or none in our tests, it missed measured formation enthalpies by 0.05 eV per atom and volumes by 1.5% on average. Its competing phases and elements may have used any of our builds. Put on one zero, their energies agreed within 0.13 meV per atom in nine of ten, but about one magnetic run in fifty ended in another state."}, "notes": ["A learned potential took the relaxation's first steps, and DFT finished it. No distortion of lower symmetry was looked for, except any that an order of spins or orbitals brings, so the crystal may be unstable against one.", "The values with spin–orbit coupling rest on a further run, with no atom moved. All the others leave it out.", "The hull is built from a list of measured and predicted phases of these elements, in the same method. Most of those were relaxed by a learned potential and then loosely by DFT, which in a few left the potential's cell as it was.", "In our tests the cohesive energies of 22 transition metals missed by 0.4 eV per atom on average, and a compound carries its elements' errors in proportion.", "The states at the Fermi level are averaged over about 0.1 eV.", "A label such as Ge1 counts that element's sites, in the structure's order.", "The formation energy is relative to hcp Y (ferromagnetic in r²SCAN, unlike the real metal; the moments lower that metal by about 40 meV per Y atom), fcc Ir and diamond Ge.", "Our list of phases has no other structure of this formula, so none was compared."], "values": {"formation_energy_eV_per_atom": -0.509, "energy_above_hull_meV_per_atom": 56, "cohesive_energy_eV_per_atom": 5.07, "band_gap_eV": 0.0, "states_at_fermi_level_per_eV_per_atom": 0.34, "unenhanced_sommerfeld_coefficient_mJ_per_K2_per_mol_of_atoms": 0.81, "density_g_per_cm3": 9.06, "volume_Å3_per_atom": 18.15, "magnetic_order": "none", "formation_energy_with_spin_orbit_eV_per_atom": -0.503, "band_gap_with_spin_orbit_eV": 0.0, "states_at_fermi_level_with_spin_orbit_per_eV_per_atom": 0.34, "dimensions_of_bonding": 3, "is_polar": false, "nearest_neighbours_Å": {"Ir–Ge": 2.49, "Ge–Ge": 2.59, "Y–Ge": 3.13}, "neighbours": {"Y": "12 Ge (8 at 3.13 and 4 at 3.24 Å) and 4 Ir at 3.18 Å", "Ir": "6 Ge at 2.49 Å and 3 Y at 3.18 Å", "Ge1": "12 Ge at 3.03 Å [distorted icosahedron]", "Ge2": "2 Ir at 2.49 Å, 4 Ge (1 at 2.59, 1 at 3.03 and 2 at 3.12 Å) and 3 Y (2 at 3.13 and 1 at 3.24 Å)"}, "lowest_mixture_of_other_formulas": [{"formula": "Y2Ir3Ge5", "space_group": "Ibam", "share_of_atoms": 0.5, "formation_energy_eV_per_atom": -0.78, "structure_is_from": "the Materials Project"}, {"formula": "Ge", "share_of_atoms": 0.3}, {"formula": "YIrGe2", "space_group": "Immm", "share_of_atoms": 0.2, "formation_energy_eV_per_atom": -0.875, "structure_is_from": "the Materials Project"}], "energy_above_that_mixture_meV_per_atom": 56}, "structure": {"cell": {"a": 8.987}, "sites": [["Y", "6c", 0.25, 0, 0.5], ["Ir", "8e", 0.25, 0.25, 0.25], ["Ge", "2a", 0, 0, 0], ["Ge", "24k", 0, 0.1443, 0.3053]], "relaxed_in": "r²SCAN", "before_relaxation": {"source": "a calculated one from the Materials Project", "space_group": "Pm-3n", "cell": {"a": 9.037}, "sites": [["Y", "6c", 0.25, 0, 0.5], ["Ir", "8e", 0.25, 0.25, 0.25], ["Ge", "2a", 0, 0, 0], ["Ge", "24k", 0, 0.1463, 0.3084]]}}, "notes_on_the_results": {"notes": ["The relaxed crystal is itself among the listed phases, one from the Materials Project, and the Materials Project or the COD lists a sample in its space group.", "No lower state came from starting with parallel spins."]}, "run_times": {"relaxation_and_ground_state": ["The learned potential PET-MAD, first guess at the structure, which DFT may not use (40 atoms): 15 s on 4 vCPUs (AMD EPYC).", "r²SCAN single point, 3 runs (40 atoms, spin-polarised): from 16 s (3×3×3 k-mesh) to 18 s (54 k-points, light settings) on 16 vCPUs (AMD EPYC), summing to 50 s.", "r²SCAN single point (40 atoms, 54 k-points, light settings): 24 s on 4 vCPUs (AMD EPYC).", "r²SCAN relaxation, 2 runs (40 atoms): 25 s (54 k-points, 6 steps) and 28 s (128 k-points, 4 steps) on 16 vCPUs (AMD EPYC).", "r²SCAN single point with band energies (40 atoms, 54 k-points, bands at 36 k-points): 31 s on 16 vCPUs (AMD EPYC).", "r²SCAN single point with density of states (40 atoms, 32 k-points, 256-point k-mesh for the density of states): 18 s on 16 vCPUs (AMD EPYC).", "r²SCAN+SOC single point with density of states (40 atoms, 32 k-points, 256-point k-mesh for the density of states): 80 s on 16 vCPUs (AMD EPYC).", "Together these used 64 vCPU-minutes."]}}